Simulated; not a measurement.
{"formula": "Ba2PaScAs4", "space_group": "P2/m", "property": "spin–orbit splittings at the band edges", "method": {"name": "r²SCAN with spin–orbit coupling", "program": "dft", "known_error": "In our tests on 11 semiconductors with no atom heavier than tellurium, r²SCAN's split-off energies were typically 5% under the measured ones (in Carrier and Wei, arXiv:cond-mat/0403409), while its gaps are usually too narrow, and its spin splittings have had only one test against measurement (Sakano et al., arXiv:1205.3005)."}, "notes": ["The bands, and so the gap, were made self-consistent with spin–orbit coupling, with no atom moved.", "The crystal has an inversion, which with time reversal keeps every level twofold, so no band's spins are split.", "Coordinates of k are in the reciprocal axes of the conventional cell.", "The remaining notes are on the crystal's structure and ground state.", "Few compounds of Pa have been made, so a missing competing phase is likelier than usual."], "caution": "The crystal's structure or ground state is in some doubt; see the notes after the results.", "values": {"r²SCAN_gap_without_the_coupling_eV": 0.25, "r²SCAN_gap_with_the_coupling_eV": 0.23, "valence_top_at": "zone-boundary point k = (0.5, 0, −0.5)", "conduction_bottom_at": "Γ", "valence_spin_splitting_meV": 0, "valence_spin_splitting_coefficient_α_eV_Å": 0, "conduction_spin_splitting_meV": 0, "conduction_spin_splitting_coefficient_α_eV_Å": 0}, "structure": {"cell": {"a": 7.239, "b": 4.275, "c": 7.781, "beta": 108.46}, "sites": [["Ba", "1a", 0, 0, 0], ["Ba", "1e", 0.5, 0.5, 0], ["Pa", "1f", 0, 0.5, 0.5], ["Sc", "1g", 0.5, 0, 0.5], ["As", "2m", 0.2357, 0, 0.7015], ["As", "2n", 0.2658, 0.5, 0.3005]], "relaxed_in": "r²SCAN+rVV10", "starting_structure": "a calculated one from the Alexandria database"}, "ground_state": {"method": "r²SCAN+rVV10", "program": "dft", "energy_above_hull_meV_per_atom": 40, "magnetic_order": "none"}, "notes_on_the_results": {"notes": ["Without the coupling, neither edge is a threefold level that lies clear of the other bands, so no split-off energy is given.", "The remaining notes are on the crystal's structure and ground state.", "In r²SCAN+rVV10, a gap as narrow as this crystal's is often half the real one, or less."]}, "run_times": {"this_property": ["r²SCAN single point, 2 runs (8 atoms): 8 s (48 k-points) and 17 s (168 k-points) on 4 vCPUs (Intel Xeon).", "r²SCAN single point with band energies (8 atoms, 96 k-points, bands at 180 k-points): 9 s on 16 vCPUs (Intel Xeon).", "r²SCAN single point with band energies, 2 runs (8 atoms, 96 k-points): 12 s (bands at 11 k-points) and 14 s (bands at 21 k-points) on 4 vCPUs (Intel Xeon).", "r²SCAN+SOC single point with band energies (8 atoms, 72 k-points, with a search for the band edges over many further k-points): 18 s on 16 vCPUs (Intel Xeon).", "Together these used 11 vCPU-minutes."]}}